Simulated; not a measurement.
{"formula": "CaCrGe3", "space_group": "P6_3/mmc", "property": "orbital make-up of the electronic states", "method": {"name": "r²SCAN, with Löwdin's projections of the states", "program": "our DFT code", "known_error": "In our tests on 61 crystals, our DFT code and VASP agreed within 0.05 eV on a centre and 1 point on a share nine times in ten, but another choice of orbitals often changes a share by 10 to 60% of itself, and typically moves a centre by 0.1 eV, or by 0.3 for an early metal's d and 0.7 for a metal's p."}, "notes": ["Our DFT code projects the states on free atoms' orbitals, made orthogonal by Löwdin's method, and our own script averages over energy, so counts and shares are approximate.", "A shell's centre is the mean energy of the middle 80% of its filled states, over all its element's atoms, and its marks are the means around their 10% and 90% points. Its count includes its share of the bonds, so a formally empty shell has one too.", "Energies are from the Fermi level, and states are counted down to −17 eV. A shell may have gaps between its marks, so its centre is a mean and needn't be a level. Weight in a distant band can pull a mark far out, and the centre too.", "Densities of states are of both spins, and are converged to about 5%, except beside narrow peaks and in dips. Those at the Fermi level are averaged over about 0.1 eV, so beside a steep edge they take in its tail.", "The rest of the states lies in shells that aren't named, such as most elements' outer s, or in no orbital, as between the atoms. Most metals' empty p shells aren't projected on, so their neighbours' counts and shares take in part of that weight.", "The empty d shell of Ca is projected on for the shares, and not for the counts.", "The d shell of Ca is wide enough to take in part of the neighbours' states, so its weight at the Fermi level can be too high.", "The remaining notes are on the crystal's structure and ground state.", "r²SCAN puts the magnetic metals Cr, Fe and Co too low in energy beside many of their compounds, so one that has been made can seem unstable, most of all where that element is among its competing phases.", "r²SCAN can give a metal moments that are too large, or that the real one lacks, and can choose the wrong order."], "values": {"filled_shells": {"Cr 3d": {"electrons_per_atom": 5.1, "centre_eV": -2.04, "lower_mark_eV": -4.4, "upper_mark_eV": -0.7}, "Ge 4s": {"electrons_per_atom": 1.5, "centre_eV": -8.61, "lower_mark_eV": -11.4, "upper_mark_eV": -4.7}, "Ge 4p": {"electrons_per_atom": 3.1, "centre_eV": -2.94, "lower_mark_eV": -7.5, "upper_mark_eV": -0.8}}, "states_at_the_fermi_level_per_eV_per_atom": 0.07, "mean_states_per_eV_per_atom_in_ranges_from_the_fermi_level": {"−1.5 to 0 eV": 0.64, "−0.3 to 0 eV": 0.13, "0 to 0.3 eV": 0.048, "0 to 1.5 eV": 0.34}, "shares_at_the_fermi_level_percent": {"Cr 3d": 47, "Ge 4p": 44, "Ca 3d": 7, "Ge 4s": 1, "the rest": 2}, "states_at_the_fermi_level_per_eV_per_atom_of_its_element": {"Ca 3d": 0.023, "Cr 3d": 0.16, "Ge 4s": 0.001, "Ge 4p": 0.051}}, "structure": {"cell": {"a": 6.145, "c": 5.761}, "sites": [["Ca", "2c", "1/3", "2/3", 0.25], ["Cr", "2a", 0, 0, 0], ["Ge", "6h", 0.8034, 0.6068, 0.25]], "relaxed_in": "r²SCAN", "starting_structure": "a calculated one from the Alexandria database"}, "ground_state": {"method": "r²SCAN", "program": "our DFT code", "energy_above_hull_meV_per_atom": 10, "magnetic_order": "antiferromagnetic"}, "notes_on_the_results": {"notes": ["Within 1.5 eV of the Fermi level the density of states, per eV and atom and averaged over about 0.1 eV, is highest (1.04) at −1.20 eV. It stays above half of that from −2.78 to −0.68 eV, which reaches beyond those 1.5 eV. Within 1.5 eV of the Fermi level it is lowest (0.045) at +0.10 eV."]}, "run_times": {"this_property": ["Our DFT code, r²SCAN single point with density of states, 2 runs (10 atoms, 294 k-points, 2,028-point k-mesh for the density of states, spin-polarised): 45 to 49 s each on 16 vCPUs (AMD EPYC).", "Of these, the runs added for the analysis of the shells (methods run: r²SCAN) used 13 vCPU-minutes.", "Of these, the runs added for the analysis of the Fermi level (methods run: r²SCAN) used 12 vCPU-minutes.", "A calculation may also rest on runs that weren't added for it."]}}